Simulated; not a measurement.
{"formula": "V(OH)Cl", "space_group": "R3m", "property": "relaxed structure and formation energy", "method": {"name": "r²SCAN+U+rVV10 (U = 1 eV on V)", "program": "dft", "known_error": "On oxides and halides with a U in our tests, it missed measured formation enthalpies by 0.03 eV per atom and volumes by 2% on average. Its competing phases and elements may have used any of our builds. Put on one zero, their energies agreed within 0.13 meV per atom in nine of ten, but about one magnetic run in fifty ended in another state."}, "notes": ["A learned potential took the relaxation's first steps, and DFT finished it. No distortion of lower symmetry was looked for, except any that an order of spins or orbitals brings, so the crystal may be unstable against one.", "The hull is built from a list of measured and predicted phases of these elements, in the same method. Most of those were relaxed by a learned potential and then loosely by DFT, which in a few left the potential's cell as it was.", "The energies of the metals with a U, and of O₂, F₂ and Cl₂, each have a shift that is fitted to measured formation enthalpies.", "The formation energy leaves out zero-point energy, which matters with so much hydrogen.", "The formation energy is relative to V's fitted energy, O₂'s fitted energy, H₂ molecules and Cl₂'s fitted energy.", "Our list of phases has no other structure of this formula, so none was compared.", "Its gap is called direct or indirect in the zone of the magnetic cell, which is 4 times as large as the crystal's primitive cell and folds its bands.", "In our tests on oxides, the gap in r²SCAN with a U missed measured ones by 0.5 eV on average, and was about as often too wide as too narrow.", "r²SCAN+U+rVV10 can choose the wrong magnetic order, or give one to a crystal that really has none."], "caution": "Some of these results are doubtful; see the notes after them.", "structure": {"cell": {"a": 3.378, "c": 15.843}, "sites": [["V", "3a", 0, 0, 0], ["O", "3a", 0, 0, 0.2751], ["H", "3a", 0, 0, 0.2141], ["Cl", "3a", 0, 0, 0.765]], "relaxed_in": "r²SCAN+U+rVV10 (U = 1 eV on V)", "before_relaxation": {"source": "a calculated one from the Alexandria database", "space_group": "R3m", "cell": {"a": 3.485, "c": 16.405}, "sites": [["V", "3a", 0, 0, 0], ["O", "3a", 0, 0, 0.2782], ["H", "3a", 0, 0, 0.2187], ["Cl", "3a", 0, 0, 0.7618]]}}, "values": {"formation_energy_eV_per_atom": -1.574, "energy_above_hull_meV_per_atom": 42, "band_gap_eV": 3.15, "gap_is_direct": false, "least_direct_gap_eV": 3.23, "density_g_per_cm3": 3.29, "volume_Å3_per_atom": 13.04, "magnetic_order": "antiferromagnetic", "kind_of_order_is_decided_in_this_method": true, "net_moment_μB_per_formula_unit": 0.0, "dimensions_of_bonding": 2, "is_polar": true, "nearest_neighbours_Å": {"O–H": 0.97, "V–O": 2.16, "V–Cl": 2.5}, "neighbours": {"V": "3 O at 2.16 Å and 3 Cl at 2.50 Å [VO₃Cl₃ octahedron, angles 85 to 103°]", "O": "1 H at 0.97 Å and 3 V at 2.16 Å", "H": "1 O at 0.97 Å, facing 3 Cl at 2.68 Å (O–H···Cl 133°)", "Cl": "3 V at 2.50 Å"}, "shortest_distances_of_other_pairs_Å": {"V–V": 3.38}, "lowest_mixture_of_other_formulas": [{"formula": "VO(OH)", "space_group": "Pnma", "share_of_atoms": 0.5, "formation_energy_eV_per_atom": -2.016, "structure_is_from": "the Materials Project"}, {"formula": "VCl2", "space_group": "P-3m1", "share_of_atoms": 0.375, "formation_energy_eV_per_atom": -1.623, "structure_is_from": "the Materials Project"}, {"formula": "H2", "share_of_atoms": 0.125}], "energy_above_that_mixture_meV_per_atom": 42}, "notes_on_the_results": {"notes": ["Through its 3 O and 3 Cl, V shares edges with 6 V.", "The strongest bonds, judged by their lengths, form layers, and the shortest contact between those is H–Cl at 2.68 Å. Between atoms other than H it is O–Cl at 3.41 Å.", "A non-collinear magnetic order, of which none was calculated, is likely to be lower.", "In its magnetic order, a distortion strains the crystal by up to 0.5% and shifts atoms by up to 0.04 Å, which is averaged out in the structure that is given.", "Occupations of the d shells' natural orbitals, out of 1 for each spin, with U = 1 eV on V: V, majority 0.99 × 2, 0.98, 0.15 × 2 and minority 0.12 × 2, 0.04 × 2, 0.03."]}, "run_times": {"relaxation_and_ground_state": ["The learned potential PET-OMat, first guess at the structure, which DFT may not use (4 atoms): 10 s on 4 vCPUs (AMD EPYC).", "r²SCAN+U+rVV10 single point, 9 runs: from 2 s (4 atoms, 108 k-points, light settings) to 4 s (4 atoms, 256 k-points, spin-polarised, light settings) on 4 vCPUs (AMD EPYC), summing to 31 s.", "r²SCAN+U+rVV10 single point, 6 runs (16 atoms, 64 k-points, spin-polarised, light settings): 4 to 9 s each on 16 vCPUs (Intel Xeon), summing to 39 s.", "r²SCAN+U+rVV10 relaxation (4 atoms, 196 k-points, spin-polarised, 7 steps): 7 s on 4 vCPUs (AMD EPYC).", "r²SCAN+U+rVV10 relaxation, 5 runs (spin-polarised): from 5 s (8 atoms, 96 k-points, 8 steps) to 25 s (16 atoms, 216 k-points, 2 steps) on 16 vCPUs, summing to 52 s.", "r²SCAN+U+rVV10 single point with band energies, 3 runs (16 atoms, 216 k-points, spin-polarised): from 9 s (bands at 26 k-points) to 17 s (bands at 97 k-points) on 16 vCPUs (AMD EPYC), summing to 39 s.", "Together these used 38 vCPU-minutes."]}}